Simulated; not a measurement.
{"title": "On amorphous HfOF₂, Si(CH₃)₄ hands one CH₃ to one Hf atom, and leaves with one of the surface's halogen atoms", "sort": "barrier of a ligand exchange", "process": "A model of a step in thermal atomic layer etching. Materials and reagents are varied systematically, so this pair needn't be a known or workable etch.", "equation": "F* + Si(CH₃)₄ → CH₃* + SiF(CH₃)₃", "notation": "A star marks what is bound to the surface. Each gas is the one written molecule, though some would condense or form dimers, as those of Al and Ga do strongly.", "surface": "amorphous HfOF₂. The reacting atom is one of the top Hf atoms, chosen for its bonds to F. It starts with 6 F as neighbours, of which 1 F is terminal. Only paths that hand the ligand to that atom were searched. A deeper search found a form 0.24 eV lower in r²SCAN+rVV10, from which no path was sought.", "series": [{"series": "On fluorides and fluorinated surfaces, Si(CH₃)₄ hands one CH₃ to a metal atom, and leaves with one of the surface's halogen atoms", "what_changes": "the surface", "here": "amorphous HfOF₂"}, {"series": "On amorphous HfOF₂, a reagent hands one CH₃ to one Hf atom, and leaves with one of the surface's halogen atoms", "what_changes": "the reagent", "here": "Si(CH₃)₄"}, {"series": "On amorphous HfOF₂, Si(CH₃)₃L hands one L to one Hf atom, and leaves with one of the surface's halogen atoms", "what_changes": "the ligand L", "here": "CH₃"}, {"series": "On amorphous HfOF₂, SiL₄ hands one L to one Hf atom, and leaves with one of the surface's halogen atoms", "what_changes": "the ligand L", "here": "CH₃"}], "method": {"slab": "The slab is the lowest of 16 melts that were quenched within about 25 ps by the learned potential PET-MAD with D3(BJ). Both its sides were relaxed in r²SCAN+rVV10 before its lowest atoms were held. For this record DFT relaxed all but the 36 held atoms of the slab's 104 (Hf₂₆O₂₆F₅₂), in a periodic cell of 11.80 by 11.80 Å at 90° (1.39 nm²) that is 27.5 Å high.", "dft": "Plane-wave PAW DFT, with a cutoff of 570 eV (around which the plane waves fade out), the Γ point alone, Gaussian smearing of 0.02 eV and a dipole correction. Each gas is one molecule in a box, at the same cutoff. Structures were converged on r²SCAN+rVV10's own forces, to 0.03 eV/Å unless a doubt says otherwise, by our optimiser, in which a learned potential only chooses the next point. Each energy is then a single point with a search for lower electronic states, magnetic ones included. The values in HSE06-D3(BJ), rev-vdW-DF2, RPBE and ωB97M-V are such single points on r²SCAN+rVV10's structures, and not those methods' own minima or saddles. RPBE has no dispersion term, so can put a state that dispersion binds, as it does a large adsorbed molecule, far too high.", "search": "Paths were searched with the potential PET-MAD (PET-MAD-S 1.6, learned from r²SCAN without spin), with D3(BJ) added. From 60 choices of reacting atoms it relaxed 224 poses with the bonds half made, tried to climb from 33 of them to saddles, and drove the bonds from 20 other starts, and found 49 paths, repeats included. The choices were of these sorts: Si goes to a terminal F of the same Hf atom; Si goes to a bridging F of the same Hf atom; Si goes to a terminal F that isn't bonded to that Hf atom; Si goes to a bridging F that isn't bonded to that Hf atom. 4 of the lowest paths were then tried in DFT. The record gives one that runs downhill from the gas if there is one, and otherwise the lowest, preferring those without side reactions. Each saddle has a negative curvature in DFT, and was followed down on both sides. A lower path, or another reaction altogether, may exist. Any barrier between the gas and the path's start wasn't searched for in DFT. Where a path's products lie above its saddle, it was ranked mostly by their energy in the potential. The potential also searched for deeper bound states, from about 30 starts in which the ligand had already passed. By the potential, none was deep enough for its rise to the products to exceed the path's largest.", "zero_point_terms": "They are harmonic, from the vibrations of 15 atoms at and around the reacting bonds, with all the others held. None is given for a value whose free molecule isn't wholly among those atoms.", "warnings": "The optimiser's points go through the program's interface for dynamics, which can warn of a trajectory's energy whenever the search jumps to an unrelated structure. A real change of electronic state at a given structure shows against its single point, and is then listed as a doubt."}, "known_errors": ["This sort missed our check against the temperatures at which chlorosilanes begin to exchange Cl for F on fluoride powders, which tests only an order. Over 14 cases, the path's highest point over the free reagent in r²SCAN+rVV10 put 16 of 22 like pairs (73%) in the measured order, where the mark was 75% and chance gives 50%. No other reagent or sort of surface was tested. Si(CH₃)₄, which doesn't react, lay above SiCl₄ on 5 of the 5 fluorides that have both values, where the mark was 5 of 6. No single step's measured barrier was found.", "A search with twice the effort and another seed led DFT to a highest saddle or a product over 0.1 eV lower in 8 of 28 repeated cases (by up to 1.19 eV), and to another sort of outcome in 3. On bare oxides alone, it found a lower one in 4 of 7. A finer k-mesh changed 14 cases' energies by 0.003 eV on average (0.4% of their mean size), and by at most 0.01.", "Molecules and crystals passed our check of the changes between like cases, against measured or tabulated enthalpies, which include the vibrations that these energies lack. r²SCAN+rVV10's mean errors, with their shares of the enthalpies' mean size, were 0.17 eV (5%) for 19 sublimations of halides, 0.10 eV (9%) for 13 gaseous dimers and adducts, 0.31 eV (33%) for 9 gas reactions that each exchange two to four F for Cl (half of it from InF₃ alone) and 0.33 eV (35%) for 4 reactions that form gaseous acetylacetonates. In the first two groups its values mostly lie above the enthalpies. On r²SCAN+rVV10's structures the four shares were 4, 8, 50 and 52% in HSE06-D3(BJ); 11, 10, 39 and 46% in rev-vdW-DF2; 43, 42, 41 and 53% in RPBE; 4, 5, 35 and 24% in ωB97M-V.", "Energies are electronic ones, extrapolated to no smearing, with no zero-point, thermal or entropy terms and no spin–orbit coupling. They hold for this slab and coverage, and the slab's size wasn't varied for this case."], "doubts": ["An amorphous surface has many unlike sites, and this is one site of one small model.", "Some of these results are doubtful; see the notes after them."], "reacting_bonds": {"site_and_mechanism": "Si goes to a terminal F of the same Hf atom", "bonds_to_form": ["C114–Hf59", "Si105–F48"], "bonds_to_break": ["Si105–C114"], "bonds_free_to_break_or_stay": ["F48–Hf59"]}, "outcome": "One saddle was found on the path.", "values": [{"quantity": "barrier", "definition": "The energy of the saddle less that of the adsorbed complex. The path itself starts 0.43 eV above the latter, and no barrier between those two was calculated.", "eV": {"r²SCAN+rVV10": 2.04, "HSE06-D3(BJ)": 2.12, "rev-vdW-DF2": 1.96, "RPBE": 2.01, "ωB97M-V": 2.03}, "agreement": "The slab's 4 methods with dispersion span 0.16 eV, or 8% of r²SCAN+rVV10's value.", "zero_point_term_to_add_eV": {"r²SCAN+rVV10": -0.02}}, {"quantity": "saddle's energy from the gas", "definition": "The energy of the saddle less that of the reactants apart. It's negative where the saddle lies below the gas's level.", "eV": {"r²SCAN+rVV10": 1.21, "HSE06-D3(BJ)": 1.26, "rev-vdW-DF2": 1.34, "RPBE": 2.31, "ωB97M-V": 1.17}, "agreement": "The slab's 4 methods with dispersion agree on the sign, and span 0.17 eV, or 14% of r²SCAN+rVV10's value. RPBE, without dispersion, has the same sign as r²SCAN+rVV10."}, {"quantity": "reverse barrier", "definition": "The energy of the saddle less that of the path's end.", "eV": {"r²SCAN+rVV10": 1.25, "HSE06-D3(BJ)": 1.31, "rev-vdW-DF2": 1.18, "RPBE": 1.32, "ωB97M-V": 1.26}, "agreement": "The slab's 4 methods with dispersion span 0.13 eV, or 10% of r²SCAN+rVV10's value.", "zero_point_term_to_add_eV": {"r²SCAN+rVV10": -0.01}}, {"quantity": "largest rise", "definition": "Each method's own largest rise from one state to a later one, between the reactants and the products, among the states that it calculated. In r²SCAN+rVV10 it's from the adsorbed complex to the saddle.", "eV": {"r²SCAN+rVV10": 2.04, "HSE06-D3(BJ)": 2.12, "rev-vdW-DF2": 1.96, "RPBE": 2.31, "ωB97M-V": 2.03}, "agreement": "The slab's 4 methods with dispersion span 0.16 eV, or 8% of r²SCAN+rVV10's value.", "zero_point_term_to_add_eV": {"r²SCAN+rVV10": -0.02}}, {"quantity": "adsorption energy", "definition": "The energy of the adsorbed complex less that of the reactants apart. It's negative where the gas binds, before it reacts. Only places near the reacting sites were searched.", "eV": {"r²SCAN+rVV10": -0.83, "HSE06-D3(BJ)": -0.86, "rev-vdW-DF2": -0.62, "RPBE": 0.3, "ωB97M-V": -0.85}, "agreement": "The slab's 4 methods with dispersion agree on the sign, and span 0.24 eV, or 29% of r²SCAN+rVV10's value. RPBE, without dispersion, has the opposite sign to r²SCAN+rVV10."}, {"quantity": "reaction energy", "definition": "The energy of the products apart less that of the reactants apart. It's negative where the step releases energy. The surface after was relaxed from this path's end, and may not be in its lowest form.", "eV": {"r²SCAN+rVV10": 0.7, "HSE06-D3(BJ)": 0.7, "rev-vdW-DF2": 0.76, "RPBE": 0.81, "ωB97M-V": 0.67}, "agreement": "The slab's 4 methods with dispersion agree on the sign, and span 0.09 eV, or 13% of r²SCAN+rVV10's value. RPBE, without dispersion, has the same sign as r²SCAN+rVV10."}, {"quantity": "reaction energy before anything leaves", "definition": "The energy of the path's end less that of the reactants apart.", "eV": {"r²SCAN+rVV10": -0.04, "HSE06-D3(BJ)": -0.05, "rev-vdW-DF2": 0.17, "RPBE": 0.99, "ωB97M-V": -0.08}, "agreement": "The slab's 4 methods with dispersion disagree on the sign, and span 0.25 eV. RPBE, without dispersion, has the opposite sign to r²SCAN+rVV10."}, {"quantity": "desorption energy of what leaves", "definition": "The energy of the products apart less that of the path's end. It includes the surface's relaxation afterwards, and no barrier to it was searched for.", "eV": {"r²SCAN+rVV10": 0.74, "HSE06-D3(BJ)": 0.75, "rev-vdW-DF2": 0.59, "RPBE": -0.18, "ωB97M-V": 0.75}, "agreement": "The slab's 4 methods with dispersion agree on the sign, and span 0.16 eV, or 22% of r²SCAN+rVV10's value. RPBE, without dispersion, has the opposite sign to r²SCAN+rVV10."}, {"quantity": "reaction energy once the surface has settled", "definition": "The same equation's energy, with the surface after in the lowest form that a separate search found for the ligand on that atom. It was relaxed by DFT, at a cutoff of 570 eV throughout, and no path to it was calculated. This record's doubts don't cover that form. It counts from the lower form of the starting surface, and not from the path's own. Any moves count from a rebuilt surface, 0.24 eV below the prepared one in r²SCAN+rVV10, in which the Hf atom has moved 2.1 Å and has 6 F and 1 O as neighbours. r²SCAN+rVV10 chose those forms, and in RPBE the path's own starting surface is lower, and in RPBE the path's own product is lower.", "eV": {"r²SCAN+rVV10": 0.73, "rev-vdW-DF2": 0.78, "RPBE": 0.83, "HSE06-D3(BJ)": 0.74, "ωB97M-V": 0.71}, "agreement": "The slab's 4 methods with dispersion agree on the sign, and span 0.07 eV, or 10% of r²SCAN+rVV10's value. RPBE, without dispersion, has the same sign as r²SCAN+rVV10."}], "rate_constants": {"about": "log₁₀ of rates in s⁻¹ over one saddle at one site, by harmonic transition-state theory. Each takes its method's energies, and r²SCAN+rVV10's quantum vibrations of the atoms that the zero-point terms cover, with those under 50 cm⁻¹ raised to that. The spread is that of the methods with dispersion. It isn't the whole error, since tunnelling, other paths, anharmonic motion and the other atoms' entropy are left out. None is given where a barrier is too low for the theory, or from a molecule that the method binds by under 3kT. They haven't been checked against measurements, and aren't rates of growth or etching.", "tables": [{"of": "From the adsorbed complex over the saddle. The molecule can desorb instead, so this doesn't rank gases by how readily they react.", "rates": [{"celsius": 150, "log10_per_second": {"r²SCAN+rVV10": -12.3, "HSE06-D3(BJ)": -13.3, "rev-vdW-DF2": -11.4, "RPBE": null, "ωB97M-V": -12.2}, "spread_in_decades": 1.9}, {"celsius": 250, "log10_per_second": {"r²SCAN+rVV10": -7.7, "HSE06-D3(BJ)": -8.5, "rev-vdW-DF2": -7.0, "RPBE": null, "ωB97M-V": -7.6}, "spread_in_decades": 1.5}, {"celsius": 350, "log10_per_second": {"r²SCAN+rVV10": -4.6, "HSE06-D3(BJ)": -5.2, "rev-vdW-DF2": -4.0, "RPBE": null, "ωB97M-V": -4.5}, "spread_in_decades": 1.2}]}, {"of": "Backwards from the path's end over the saddle. The molecule can desorb instead, so this doesn't rank gases by how readily they react.", "rates": [{"celsius": 150, "log10_per_second": {"r²SCAN+rVV10": -2.5, "HSE06-D3(BJ)": -3.2, "rev-vdW-DF2": -1.6, "RPBE": null, "ωB97M-V": -2.6}, "spread_in_decades": 1.6}, {"celsius": 250, "log10_per_second": {"r²SCAN+rVV10": 0.4, "HSE06-D3(BJ)": -0.3, "rev-vdW-DF2": 1.1, "RPBE": null, "ωB97M-V": 0.3}, "spread_in_decades": 1.4}, {"celsius": 350, "log10_per_second": {"r²SCAN+rVV10": 2.3, "HSE06-D3(BJ)": 1.8, "rev-vdW-DF2": 2.9, "RPBE": null, "ωB97M-V": 2.2}, "spread_in_decades": 1.1}]}]}, "states": {"about": "All of these are r²SCAN+rVV10's, unless a key names another method. An atom's number is its place in the cell, and a bonded neighbour is any atom within about 1.3 times the sum of the covalent radii, which at a saddle can be a mere contact. Energies count from the surface before the step, with any arriving gas far away. An imaginary wavenumber is from DFT's curvature along a direction that the optimiser's model gave, so its size is a lower limit. Stiff vibrations are the harmonic ones above 1300 cm⁻¹, of the atoms around the reacting bonds alone. A slab's gap and edges are those of the whole thin slab at its k-points, surface states and underside included, so they aren't the material's own. Where a molecule has no bound empty level, its LUMO is a state of its box. The dipole is the whole cell's, and is positive where its positive end is on top.", "in_order": [{"state": "the surface before the step", "is": "a minimum", "lengths_Å": {"F48–Hf59": 1.87}, "bonded_neighbours_Å": {"F48": "Hf59 1.87", "Hf59": "F48 1.87, F14 2.01, F25 2.02, F28 2.05, F40 2.07, F46 2.12"}, "bader_charges_e": {"F48": -0.66, "Hf59": 2.9}, "gap_eV": {"r²SCAN+rVV10": 5.26, "HSE06-D3(BJ)": 6.54}, "band_edges_from_the_vacuum_eV": {"r²SCAN+rVV10": {"highest_filled": -8.98, "lowest_empty": -3.72}, "HSE06-D3(BJ)": {"highest_filled": -9.8, "lowest_empty": -3.26}}, "dipole_e_Å": -0.28}, {"state": "the arriving gas", "is": "a molecule of SiC₄H₁₂", "lengths_Å": {"Si105–C114": 1.87}, "stiff_vibrations_per_cm": [1455, 1456, 3019, 3097, 3097], "bonded_neighbours_Å": {"Si105": "C114 1.87, C118 1.87, C106 1.87, C110 1.87", "C114": "H117 1.09, H115 1.09, H116 1.09, Si105 1.87"}, "bader_charges_e": {"Si105": 2.94, "C114": -0.72}, "homo_lumo_gap_eV": {"r²SCAN+rVV10": 7.08, "HSE06-D3(BJ)": 7.36}}, {"state": "the adsorbed complex", "is": "a minimum off the path, the lowest that was found with the gas whole, which may lie at another site", "energy_eV": -0.83, "lengths_Å": {"Si105–C114": 1.86, "C118–Hf53": 2.71, "H119–Hf53": 2.61}, "stiff_vibrations_per_cm": [1447, 1454, 3021, 3102, 3118], "bonded_neighbours_Å": {"Hf53": "F13 1.94, O90 1.97, O104 2.04, O89 2.05, O103 2.16, C118 2.71", "Si105": "C114 1.86, C110 1.87, C106 1.87, C118 1.92", "C114": "H117 1.09, H115 1.09, H116 1.09, Si105 1.86", "C118": "H119 1.09, H120 1.09, H121 1.10, Si105 1.92, Hf53 2.71", "H119": "C118 1.09"}, "bader_charges_e": {"Hf53": 2.72, "Si105": 2.94, "C114": -0.76, "C118": -0.75, "H119": 0.01, "sum over the atoms from the gas": 0.09}, "gap_eV": {"r²SCAN+rVV10": 4.49, "HSE06-D3(BJ)": 5.59}, "dipole_e_Å": 0.19, "other_bonds_since_the_reactants": "Hf53–C118 formed"}, {"state": "the path's start", "is": "a minimum", "energy_eV": -0.4, "lengths_Å": {"C114–Hf59": 5.02, "Si105–F48": 4.59, "Si105–C114": 1.87, "F48–Hf59": 1.87}}, {"state": "the saddle", "is": "a saddle", "energy_eV": 1.21, "lengths_Å": {"C114–Hf59": 2.3, "Si105–F48": 1.97, "Si105–C114": 2.44, "F48–Hf59": 2.05}, "angles_deg": {"Si105–C114–Hf59": 85, "F48–Hf59–C114": 72, "C114–Si105–F48": 70, "Hf59–F48–Si105": 105}, "imaginary_wavenumber_per_cm": 221, "stiff_vibrations_per_cm": [1439, 1441, 2912, 3082, 3128], "bonded_neighbours_Å": {"F48": "Si105 1.97, Hf59 2.05", "Hf59": "F48 2.05, F28 2.07, F40 2.07, F14 2.09, F25 2.09, F46 2.14, C114 2.30", "Si105": "C110 1.86, C106 1.86, C118 1.87, F48 1.97", "C114": "H115 1.09, H116 1.09, H117 1.11, Hf59 2.30"}, "bader_charges_e": {"F48": -0.81, "Hf59": 2.83, "Si105": 2.9, "C114": -0.59}, "gap_eV": {"r²SCAN+rVV10": 4.18, "HSE06-D3(BJ)": 5.27}, "dipole_e_Å": 0.48}, {"state": "the path's end", "is": "a minimum", "energy_eV": -0.04, "lengths_Å": {"C114–Hf59": 2.19, "Si105–F48": 1.69, "Si105–C114": 3.66, "F48–Hf59": 2.27}, "stiff_vibrations_per_cm": [1420, 1438, 2986, 3078, 3115], "bonded_neighbours_Å": {"F48": "Si105 1.69, Hf59 2.27", "Hf59": "F14 2.05, F25 2.07, F28 2.09, F40 2.10, F46 2.17, F48 2.27, C114 2.19", "Si105": "F48 1.69, C106 1.84, C118 1.84, C110 1.85", "C114": "H117 1.09, H115 1.09, H116 1.10, Hf59 2.19"}, "bader_charges_e": {"F48": -0.87, "Hf59": 2.77, "Si105": 3.03, "C114": -0.47}, "gap_eV": {"r²SCAN+rVV10": 4.21, "HSE06-D3(BJ)": 5.33}, "dipole_e_Å": 0.55}, {"state": "the surface after the step", "is": "a minimum", "lengths_Å": {"C114–Hf59": 2.16}, "stiff_vibrations_per_cm": [1401, 1412, 2990, 3058, 3098], "bonded_neighbours_Å": {"Hf59": "F14 2.01, F25 2.03, F28 2.05, F40 2.08, F46 2.18, C114 2.16", "C114": "H117 1.09, H115 1.10, H116 1.10, Hf59 2.16"}, "bader_charges_e": {"Hf59": 2.77, "C114": -0.56}, "gap_eV": {"r²SCAN+rVV10": 4.39, "HSE06-D3(BJ)": 5.54}, "band_edges_from_the_vacuum_eV": {"r²SCAN+rVV10": {"highest_filled": -7.8, "lowest_empty": -3.41}, "HSE06-D3(BJ)": {"highest_filled": -8.48, "lowest_empty": -2.94}}, "dipole_e_Å": -0.03}, {"state": "the leaving gas", "is": "a molecule of SiC₃H₉F", "lengths_Å": {"Si105–F48": 1.61}, "bonded_neighbours_Å": {"F48": "Si105 1.61", "Si105": "F48 1.61, C110 1.86, C118 1.86, C106 1.86"}, "bader_charges_e": {"F48": -0.88, "Si105": 3.06}, "homo_lumo_gap_eV": {"r²SCAN+rVV10": 7.31, "HSE06-D3(BJ)": 7.62}}]}, "structures": {"about": "Positions in Å of the reacting groups and the atoms that hold them, with the vacuum along +z. The minima and saddles are r²SCAN+rVV10's. The slab is periodic in its plane, so two bonded atoms may be printed a cell apart.", "the path's start": "F14 -1.81 12.50 15.33; F25 -4.42 9.55 15.63; F28 -4.68 12.67 15.09; F40 -1.75 10.01 16.16; F46 -2.98 10.32 13.87; F48 -3.65 11.57 17.56; Hf59 -3.34 11.26 15.74; Si105 -7.47 13.90 18.56; C106 -6.05 14.78 17.70; H107 -5.61 14.15 16.93; H108 -6.38 15.71 17.23; H109 -5.26 15.03 18.41; C110 -8.07 14.95 19.99; H111 -7.29 15.09 20.74; H112 -8.39 15.94 19.65; H113 -8.92 14.48 20.49; C114 -6.90 12.23 19.16; H115 -7.67 11.72 19.73; H116 -6.65 11.58 18.31; H117 -6.01 12.31 19.79; C118 -8.88 13.65 17.34; H119 -9.21 14.60 16.92; H120 -8.56 12.99 16.53; H121 -9.74 13.19 17.83", "the saddle": "F14 -1.85 12.42 15.19; F25 -4.37 9.38 15.61; F28 -4.63 12.64 15.11; F40 -1.76 9.95 16.25; F46 -3.05 10.39 13.96; F48 -2.65 12.24 17.53; Hf59 -3.38 11.20 15.92; Si105 -4.21 13.21 18.27; C106 -3.44 14.71 17.49; H107 -3.48 14.68 16.40; H108 -3.98 15.61 17.79; H109 -2.39 14.81 17.76; C110 -3.72 12.98 20.04; H111 -2.66 12.72 20.14; H112 -3.88 13.93 20.55; H113 -4.31 12.23 20.57; C114 -4.83 10.93 17.68; H115 -4.98 11.19 18.73; H116 -5.82 10.70 17.28; H117 -4.28 9.97 17.80; C118 -6.05 13.50 18.11; H119 -6.25 14.51 18.48; H120 -6.38 13.46 17.07; H121 -6.66 12.79 18.67", "the path's end": "F14 -1.70 12.40 15.35; F25 -4.49 9.59 15.57; F28 -4.77 12.57 15.08; F40 -1.70 9.99 16.17; F46 -2.95 10.33 13.97; F48 -3.32 13.18 17.11; Hf59 -3.33 11.28 15.89; Si105 -3.98 14.27 18.24; C106 -2.87 15.74 18.20; H107 -3.10 16.39 17.35; H108 -3.01 16.31 19.12; H109 -1.82 15.45 18.14; C110 -3.91 13.42 19.88; H111 -2.89 13.11 20.13; H112 -4.22 14.15 20.64; H113 -4.57 12.56 19.96; C114 -3.76 10.63 17.93; H115 -3.07 11.04 18.67; H116 -4.77 10.94 18.20; H117 -3.73 9.54 18.00; C118 -5.69 14.57 17.63; H119 -6.24 15.18 18.37; H120 -5.68 15.14 16.70; H121 -6.25 13.65 17.48"}, "notes_on_the_results": {"doubts": ["The path's start lies 0.43 eV above the adsorbed complex. No path up to it was converged, so a higher saddle may lie there.", "In the adsorbed complex, from which the barrier counts, the gas is bonded to Hf53 and not to the reacting site. It binds there by 0.83 eV in r²SCAN+rVV10, so much of that value may be its release, and not the reaction's own barrier."]}, "run_times": ["search for a molecule's low forms with the learned potential OrbMol-v2, 2 runs (14 to 17 atoms): 22 to 34 s each on 8 vCPUs (AMD EPYC).", "search for the step's paths with the learned potential PET-MAD and D3(BJ) (121 atoms): 3,372 s on 16 vCPUs (Intel Xeon).", "r²SCAN+rVV10 relaxation, with the learned potential PET-MAD choosing the steps, 12 runs (104 to 121 atoms): 48 to 295 s each on 16 vCPUs (AMD EPYC, AMD EPYC 9755, Intel Xeon, Intel Xeon 6975P-C).", "r²SCAN+rVV10 single point, with a search for lower electronic states, 15 runs (104 to 121 atoms): 94 to 417 s each on 16 vCPUs (AMD EPYC, AMD EPYC 9755, Intel Xeon).", "r²SCAN+rVV10 relaxation of a molecule in the DFT code, with the learned potential PET-MAD choosing the steps, 3 runs (14 to 17 atoms): 24 to 37 s each on 8 vCPUs (AMD EPYC).", "r²SCAN+rVV10 single point of a molecule in the DFT code, with a search for lower electronic states, 5 runs (14 to 17 atoms): 28 to 65 s each on 8 vCPUs (AMD EPYC, AMD EPYC 9755).", "r²SCAN+rVV10 search for saddles and their ends in the DFT code, with the learned potential PET-MAD choosing the steps (121 atoms): 1,215 s on 16 vCPUs (AMD EPYC).", "rev-vdW-DF2 single point of a molecule in the DFT code, with a search for lower electronic states, 4 runs (14 to 17 atoms): 20 to 66 s each on 8 vCPUs (AMD EPYC, Intel Xeon).", "RPBE single point of a molecule in the DFT code, with a search for lower electronic states, 4 runs (14 to 17 atoms): 11 to 24 s each on 8 vCPUs (AMD EPYC, AMD EPYC 9755).", "HSE06-D3(BJ) single point of a molecule in the DFT code, with a search for lower electronic states, 3 runs (14 to 17 atoms): 30 to 78 s each on 8 vCPUs (AMD EPYC, Intel Xeon).", "ωB97M-V single point of a molecule in the DFT code, with a search for lower electronic states, 2 runs (14 to 17 atoms): 81 to 208 s each on 8 vCPUs (AMD EPYC, Intel Xeon).", "rev-vdW-DF2 single point, with a search for lower electronic states, 3 runs (104 to 107 atoms): 120 to 167 s each on 16 vCPUs (AMD EPYC 9755, Intel Xeon).", "RPBE single point, with a search for lower electronic states, 3 runs (104 to 107 atoms): 43 to 126 s each on 16 vCPUs (AMD EPYC, AMD EPYC 9755).", "HSE06-D3(BJ) single point, with a search for lower electronic states (104 atoms): 17 s on one H200.", "ωB97M-V single point, with a search for lower electronic states (104 atoms): 42 s on one H200.", "rev-vdW-DF2 single points on 4 structures in the DFT code, with a search for lower electronic states (121 atoms): 406 s on 16 vCPUs (Intel Xeon).", "RPBE single points on 4 structures in the DFT code, with a search for lower electronic states (121 atoms): 250 s on 16 vCPUs (AMD EPYC).", "HSE06-D3(BJ) single points on 4 structures in the DFT code, with a search for lower electronic states (121 atoms): 2,460 s on 16 vCPUs (AMD EPYC).", "ωB97M-V single points on 4 structures in the DFT code, with a search for lower electronic states (121 atoms): 15,504 s on 16 vCPUs (Intel Xeon).", "r²SCAN+rVV10 force constants by finite differences in the DFT code, 5 runs (104 to 121 atoms): 546 to 2,291 s each on 16 vCPUs (AMD EPYC, Intel Xeon).", "r²SCAN+rVV10 force constants by finite differences in the DFT code, 2 runs (14 to 17 atoms): 197 to 359 s each on 8 vCPUs (AMD EPYC, Intel Xeon).", "search for bound states with the learned potential PET-MAD and D3(BJ) (121 atoms): 348 s on 16 vCPUs (AMD EPYC).", "search for low forms with the learned potential PET-MAD and D3(BJ), 3 runs (99 to 107 atoms): 1,295 to 4,129 s each on 16 vCPUs (AMD EPYC, Intel Xeon).", "search for low forms with the learned potential PET-MAD and D3(BJ) (104 atoms): 1,740 s on 32 vCPUs (AMD EPYC).", "HSE06-D3(BJ) single point, with a search for lower electronic states, 2 runs (104 to 107 atoms): 24 to 27 s each on one H100.", "ωB97M-V single point, with a search for lower electronic states, 2 runs (104 to 107 atoms): 55 to 65 s each on one H100.", "r²SCAN+rVV10 relaxation of a molecule in the DFT code, with the learned potential OrbMol-v2 choosing the steps, 2 runs (14 to 17 atoms): 19 to 21 s each on 16 vCPUs (AMD EPYC).", "HSE06-D3(BJ) single point of a molecule in the DFT code, with a search for lower electronic states (17 atoms): 10 s on one H200.", "ωB97M-V single point of a molecule in the DFT code, with a search for lower electronic states, 2 runs (14 to 17 atoms): 18 s each on one H200.", "a run of the DFT code that needed more memory (14 atoms): 55 s on 8 vCPUs (AMD EPYC)."]}